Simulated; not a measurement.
{"formula": "Sr4Hf3O10", "space_group": "I4/mmm", "property": "lattice thermal conductivity", "of": {"temperature_K": 300}, "method": {"name": "harmonic phonons by finite displacements in r²SCAN", "program": "Our DFT code for the forces and phonopy 4.13 for the interpolation, with our own scripts for the force constants and sums", "known_error": "In our tests of r²SCAN, 11 of 136 crystals with a measured structure had an imaginary mode, and in 7 crystals whose lowest mode was at 20i to 73i cm⁻¹, VASP's lay within 9 cm⁻¹ of it."}, "notes": ["Wavevectors q are in the reciprocal axes of the conventional cell.", "The values leave out spin–orbit coupling.", "The remaining notes are on the crystal's structure and ground state.", "The gap in r²SCAN is typically 20 to 30% too narrow, by our tests."], "caution": "The crystal's structure or ground state is in some doubt; see the notes after the results.", "structure": {"cell": {"a": 4.112, "c": 29.123}, "sites": [["Sr", "4e", 0, 0, 0.2957], ["Sr", "4e", 0, 0, 0.4303], ["Hf", "2a", 0, 0, 0], ["Hf", "4e", 0, 0, 0.1424], ["O", "4c", 0, 0.5, 0], ["O", "4e", 0, 0, 0.0708], ["O", "4e", 0, 0, 0.2132], ["O", "8g", 0, 0.5, 0.1409]], "relaxed_in": "r²SCAN", "starting_structure": "a calculated one from the Materials Cloud three-dimensional crystals database, as copied in the data set Massive Atomic Diversity"}, "values": {"conductivity_W_per_m_K": null}, "ground_state": {"method": "r²SCAN", "program": "our DFT code", "energy_above_hull_meV_per_atom": 30, "magnetic_order": "none"}, "notes_on_the_results": {"notes": ["No conductivity was calculated, since the Boltzmann equation needs every phonon to be real.", "There are imaginary modes at 2 of the 4 wavevectors that were calculated. The lowest calculated mode is 167i cm⁻¹ at q = (1/2, 1/2, 0). It has 100% of its kinetic energy on O, and moves the atoms mostly perpendicular to c. O moves furthest. So the crystal would distort at 0 K, unless zero-point motion prevents it. Heat can make such a structure stable, which harmonic phonons can't show.", "The remaining notes are on the crystal's structure and ground state.", "Another structure of this formula, one from the Materials Project in space group Cmce, lies 20 meV per atom below the crystal."]}, "run_times": {"this_property": ["Our DFT code, r²SCAN single point, 17 runs (17 atoms, 72 k-points): 17 to 61 s each on 4 vCPUs, summing to 14 min.", "Our DFT code, r²SCAN single point, 35 runs (34 atoms, 36 k-points): 19 to 48 s each on 16 vCPUs, summing to 17 min.", "Our DFT code, r²SCAN DFPT permittivity and Born charges with their ground state (17 atoms, 49 k-points, 128-point k-mesh for the field's response in a reduced basis): 2.4 min on 16 vCPUs (AMD EPYC).", "phonopy, phonon spectrum and thermal properties from given force constants (17 atoms): 4 s on 4 vCPUs (AMD EPYC).", "phonopy, phonon density of states from given force constants (17 atoms): 2 s on 4 vCPUs (AMD EPYC).", "Together these used 6.2 vCPU-hours."]}}